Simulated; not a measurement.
{"formula": "V4AuGa", "space_group": "Cmmm", "property": "altermagnetism and spin splitting", "method": {"name": "r²SCAN", "program": "dft", "known_error": "Its classing of a given order agreed with a second analysis for all 137 antiferromagnets in our tests, so it is as sure as the calculated order and structure."}, "notes": ["The values leave out spin–orbit coupling.", "The remaining notes are on the crystal's structure and ground state.", "r²SCAN can give a metal moments that are too large, or that the real one lacks, and can choose the wrong order."], "caution": "The crystal's structure or ground state is in some doubt; see the notes after the results.", "values": {"is_altermagnet": false, "largest_spin_moment_within_a_sphere_μB": 1.41}, "structure": {"cell": {"a": 4.495, "b": 8.728, "c": 4.455}, "sites": [["V", "4i", 0, 0.3276, 0], ["V", "4j", 0, 0.181, 0.5], ["Au", "2a", 0, 0, 0], ["Ga", "2c", 0.5, 0, 0.5]], "relaxed_in": "r²SCAN", "starting_structure": "a calculated one from the Alexandria database"}, "ground_state": {"method": "r²SCAN", "program": "dft", "energy_above_hull_meV_per_atom": 116, "magnetic_order": "antiferromagnetic"}, "notes_on_the_results": {"notes": ["In the calculated order, spins are opposed in half of the V2–V2 pairs at 2.55 Å and in all of the V1–V2 pairs at 2.57 Å. An element's sites are numbered as they come in the structure. The real crystal's pattern can be another.", "It isn't an altermagnet, since a translation takes one spin's atoms to the other's, which makes the two spins' bands the same at every k-point. None of the orders that were searched is one.", "The remaining notes are on the crystal's structure and ground state.", "In its magnetic order, a distortion strains the crystal by up to 0.2%, which is averaged out in the structure that is given."]}}